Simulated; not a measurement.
{"formula": "Cu2MoSe4", "space_group": "P-42m", "property": "spin–orbit splittings at the band edges", "method": {"name": "r²SCAN with spin–orbit coupling", "program": "dft", "known_error": "In our tests on 11 semiconductors with no atom heavier than tellurium, r²SCAN's split-off energies were typically 5% under the measured ones (in Carrier and Wei, arXiv:cond-mat/0403409), while its gaps are usually too narrow, and its spin splittings have had only one test against measurement (Sakano et al., arXiv:1205.3005)."}, "notes": ["The bands, and so the gap, were made self-consistent with spin–orbit coupling, with no atom moved.", "Coordinates of k are in the reciprocal axes of the conventional cell.", "The remaining notes are on the crystal's structure and ground state.", "r²SCAN+rVV10 puts Cu's and Ag's filled d levels too high, so such a compound's gap is typically 0.6 to 1.1 eV too narrow, and can close."], "values": {"r²SCAN_gap_without_the_coupling_eV": 0.85, "r²SCAN_gap_with_the_coupling_eV": 0.81, "valence_top_at": "near k = (0.5, 0.48, 0.5)", "conduction_bottom_at": "X", "valence_split_off_energy_eV": 0.1, "valence_spin_splitting_meV": 5, "valence_spin_splitting_coefficient_α_eV_Å": 0.11, "conduction_spin_splitting_meV": 0, "conduction_spin_splitting_coefficient_α_eV_Å": 0.09}, "structure": {"cell": {"a": 5.497, "c": 5.48}, "sites": [["Cu", "2e", 0.5, 0, 0], ["Mo", "1a", 0, 0, 0], ["Se", "4n", 0.2441, 0.2441, 0.2566]], "relaxed_in": "r²SCAN+rVV10", "starting_structure": "a calculated one from the Alexandria database"}, "ground_state": {"method": "r²SCAN+rVV10", "program": "dft", "energy_above_hull_meV_per_atom": 45, "magnetic_order": "none"}, "notes_on_the_results": {"notes": ["Without the coupling, the valence edge at A has three levels within 22 meV. With it, the second pair of levels there lies 12 meV lower than the first, and the third 112 meV lower. That fits one threefold level which the crystal field has split, with a split-off energy of 104 meV, though the levels' orbitals weren't examined.", "Without the coupling, the conduction edge isn't a threefold level that lies clear of the other bands, so it gets no split-off energy.", "Spins at the valence edge: the band's two branches lie 4.6 meV apart. The edge lies 0.024 Å⁻¹ from A, where time reversal makes them meet, and 2.3 meV higher than the band there. Near A they part by 2αk, with a linear coefficient α of 0.11 eV Å across [0 0 1] and next to nothing along it. The two branches carry next to no spin.", "Spins at the conduction edge: the band's two branches lie within 1 meV of each other. Near X they part by 2αk, with a linear coefficient α of 0.09 eV Å across [1 0 0] and next to nothing along it. The spins turn the opposite way to k as k goes round the point, in Dresselhaus's pattern. Their component along any one axis makes up at most 55% of their squared length, with each direction of k weighted by its splitting squared. Rashba's pattern makes up 0% of the spins' squared length, with the same weights.", "The remaining notes are on the crystal's structure and ground state.", "Another structure of this formula, one built by analogy with a form of Cu₂WSe₄, in space group I-42m, lies 8 meV per atom below the crystal."]}, "run_times": {"this_property": ["r²SCAN single point, 2 runs (7 atoms): 7 s (54 k-points) and 14 s (250 k-points) on 4 vCPUs (AMD EPYC).", "r²SCAN single point with band energies, 3 runs (7 atoms, 128 k-points): from 13 s (bands at 7 k-points) to 22 s (bands at 99 k-points) on 4 vCPUs (AMD EPYC), summing to 50 s.", "r²SCAN+SOC single point with band energies (7 atoms, 5×5×5 k-mesh, with a search for the band edges over many further k-points): 19 s on 16 vCPUs (AMD EPYC).", "Together these used 9.8 vCPU-minutes."]}}